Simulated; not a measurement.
{"formula": "C9H11BrN2O4", "space_group": "P2_1", "property": "band gap", "method": {"name": "HSE06, without phonons or spin–orbit coupling, but for the values that name the coupling", "program": "dft", "known_error": "In our tests on crystals of molecules or rare-gas atoms, HSE06's gap was 2 to 4.6 eV narrower than our G₀W₀'s and 3.8 narrower than one measured band gap, though 0.3 above one edge of absorption."}, "notes": ["HSE06's band edges were sought on its k-mesh, at points where the ground state's bands lie at or near their edges, and where its own levels pointed to a narrower gap. So a place that symmetry doesn't fix is usually taken from those bands, and is only rough.", "Coordinates of k are in the reciprocal axes of the conventional cell."], "structure": {"cell": {"a": 5.546, "b": 7.246, "c": 13.579, "beta": 92.55}, "sites": [["C", "2a", 0.0068, 0, 0.3454], ["C", "2a", 0.0704, 0.7808, 0.1348], ["C", "2a", 0.0925, 0.8014, 0.5994], ["C", "2a", 0.1116, 0.3759, 0.361], ["C", "2a", 0.1461, 0.6141, 0.6043], ["C", "2a", 0.2127, 0.0712, 0.3031], ["C", "2a", 0.2643, 0.2591, 0.3125], ["C", "2a", 0.2901, 0.9051, 0.142], ["C", "2a", 0.3796, 0.9494, 0.2479], ["H", "2a", 0.0246, 0.0379, 0.8299], ["H", "2a", 0.0328, 0.3534, 0.659], ["H", "2a", 0.0726, 0.1357, 0.1022], ["H", "2a", 0.1497, 0.5217, 0.3686], ["H", "2a", 0.2194, 0.0392, 0.01], ["H", "2a", 0.3052, 0.5607, 0.5703], ["H", "2a", 0.3726, 0.1696, 0.0929], ["H", "2a", 0.4251, 0.3145, 0.2806], ["H", "2a", 0.409, 0.8181, 0.2862], ["H", "2a", 0.4356, 0.8339, 0.1056], ["H", "2a", 0.4451, 0.5164, 0.7567], ["O", "2a", 0.1146, 0.6235, 0.1811], ["O", "2a", 0.1176, 0.3217, 0.9092], ["O", "2a", 0.2549, 0.0893, 0.5756], ["O", "2a", 0.397, 0.8592, 0.494], ["N", "2a", 0.2337, 0.0744, 0.0839], ["N", "2a", 0.2594, 0.9254, 0.5528], ["Br", "2a", 0.2727, 0.8247, 0.8814]], "relaxed_in": "r²SCAN+rVV10", "starting_structure": "a measured one from the Crystallography Open Database"}, "values": {"band_gap_eV": 4.06, "gap_type": "indirect, but nearly direct", "valence_top_at": "zone-boundary point k = (0.5, 0, −0.5)", "conduction_bottom_at": "near k = (0.37, 0, 0.2)", "least_direct_gap_eV": 4.07, "least_direct_gap_at": "near k = (0.37, 0, 0.2)", "band_gap_with_spin_orbit_eV": 4.0}, "ground_state": {"method": "r²SCAN+rVV10", "program": "dft", "energy_above_hull_meV_per_atom": 298, "band_gap_eV": 3.16, "magnetic_order": "none"}, "notes_on_the_results": {"notes": ["At their nearest, the two edges' k-points lie 0.21 Å⁻¹ apart.", "The gap with spin–orbit coupling is HSE06's, less the 0.06 eV that the coupling takes from the gap in r²SCAN on this structure.", "The remaining notes are on the crystal's structure and ground state.", "Its volume ends 7% smaller than in the measured structure from which it began. The calculation leaves out thermal and zero-point expansion."]}, "run_times": {"this_property": ["HSE06 single point with band energies (54 atoms, 18 k-points, bands at 8 k-points): 57 s on 16 vCPUs (Intel Xeon).", "r²SCAN single point (54 atoms, 16 k-points): 25 s on 4 vCPUs (Intel Xeon).", "r²SCAN single point (54 atoms, 72 k-points): 21 s on 16 vCPUs (AMD EPYC).", "r²SCAN single point with band energies, 3 runs (54 atoms, 16 k-points): from 14 s (bands at 20 k-points) to 32 s (bands at 57 k-points) on 16 vCPUs (AMD EPYC), summing to 72 s.", "r²SCAN+SOC single point with band energies (54 atoms, 16 k-points, with a search for the band edges over many further k-points): 1.8 min on 16 vCPUs (AMD EPYC).", "Together these used 71 vCPU-minutes.", "Of these, the runs added for a study of the band edges with spin–orbit coupling (methods run: r²SCAN, r²SCAN+SOC) used 56 vCPU-minutes.", "A calculation may also rest on runs that weren't added for it."]}}